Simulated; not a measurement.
{"material": "amorphous Ge₀.₇Si₀.₃O₂ on monolayer WSe₂", "family": "amorphous insulators on monolayer channels", "design": {"channel": "WSe2", "host": "Ge", "guest": "Si", "share": 0.3, "nitrogen": 0}, "what": "one periodic stack of amorphous Ge₀.₇Si₀.₃O₂ and monolayer WSe₂, with two interfaces", "formula": "W12Ge32H8O96Se24Si14", "method": "A stack is periodic, with one perfect trigonal prismatic sheet of 12 formula units between the two faces of a film of the insulator. The film was melted and quenched alone by the learned potential PET-MAD, with every mass set to 25 u, and four hydrogens on each face, which extra anions balance (two H₂O in an oxide). Restraints kept it within 21 Å, the anions apart, and each hydrogen on an anion near its face. That potential, with D3's dispersion, laid the sheet on the film and set the stack's height. Then r²SCAN+rVV10 relaxed its atoms for up to about eight steps at Γ, and r²SCAN at one other k-point lined up the sheet and the film's middle by the potentials at their atoms. The insulator's edges are medians over 6 cells of the glass alone, which PET-MAD quenched and r²SCAN relaxed. They are from PBE0 with 1/ε∞ of exact exchange, in one snapshot of PET-MAD's zero-point and 300 K vibrations. The sheet is cut from the 2H crystal, as r²SCAN+rVV10 relaxes that. Its edges are the free sheet's in HSE06, each moved as spin–orbit coupling moves r²SCAN's. The code is our DFT code, but for the crystal, the spin–orbit shifts and the glass's ε∞, which are VASP's. VASP is version 6.6.1, in our patched build r9 for the channel, and its unpatched build for the permittivity. Stacks and cells of the glass are tested by their structures, with limits of our own, and those that fail are left out of the means. A stack fails if its film flew apart in the melt, if its film is polarised, if it holds a molecule of N₂, or if it partly crystallised. A cell of the glass fails for either of the last two reasons, and also counts as partly crystallised if neighbouring cations' bond-order vectors q₆ overlap by over 0.5 on average. One with a bond between two anions is also run in r²SCAN on 2×2×2 k-points, and fails unless it has a gap of at least 0.5 eV there. Any that fail several tests are counted under only one. The method's own check against measurements was made without these tests. A film counts as polarised if its ions' formal charges, such as −2 for O, add up to a dipole of over 15 e Å, or if its potential varies by over 1 eV with depth. That potential is r²SCAN's at the atoms, less the bulk glass's, averaged over each of six layers 3 Å deep, and without the part that the two surfaces share in the median of this design's films.", "check_against_measurements": {"summary": "This method failed its check, against 20 barriers for holes by photoemission on MoS₂ and WS₂ of one or more layers. A change of insulator was 1.31 eV off (root mean square), where 0.5 was allowed and predicting no change gives 1.28. The values were 1.0 eV off, and the worst, one each of TiO₂ and ZnO, 2.5 eV. Three changes of channel on silica were 0.95 eV off, against 0.57. Six conduction edges by internal photoemission were from 0.4 eV too low to 1.4 eV too high. These figures are from before hydrogen was tethered to the anions in the melt. The channel's gap, which the barrier for electrons subtracts, is unchecked, as are the density, the permittivity and the bonds.", "properties": {}}, "caveats": ["A stack has a gap if r²SCAN gives it over 0.3 eV at its one k-point. The others are averaged in, and the mean is unsound if they are the majority.", "By our own rule, a cell is partly crystallised if its cations' strongest Bragg peak is over half a perfect crystal's. Glassy ones have 0.15 to 0.4 of it, and some lie between.", "The hybrid's gaps of these glasses can miss those of real films by about 2 eV either way. Silica's is 9.9 eV against a measured 8.9 (Afanas'ev and Stesmans, 2000).", "The quick quench leaves defects in some films, such as molecules of water, or silicon with under four anions."], "caution": "Some of these results are doubtful; see the notes after them.", "this_stack": {"electron_barrier_ev": 0.493, "hole_barrier_ev": 5.189, "r2scan_gap_at_one_k_point_ev": 1.909}, "mean_of_all_stacks": {"electron_barrier_ev": 0.354, "hole_barrier_ev": 5.329, "percent_with_a_gap": 100.0}, "stacks_in_the_mean": "9 of 16", "partly_crystallised": false, "strongest_bragg_peak_of_the_cations": 0.164, "closest_pair_across_without_hydrogen": {"atoms": "Se–O", "angstrom": 3.08}, "hydrogens_on_no_anion": 0, "oxygens_with_two_or_more_hydrogens": 0, "silicons_with_under_four_anions": 0, "quench_ps": 14.1, "structure_from_learned_potential": {"lattice_angstrom": [[11.424, 0.0, 0.0], [-5.712, 9.894, 0.0], [0.0, 0.0, 28.375]], "sites_fractional": [["W", 0.1555, 0.6589, 0.056], ["Se", 0.8228, 0.3255, 0.9975], ["Se", 0.822, 0.3258, 0.1143], ["W", 0.3223, 0.9924, 0.0561], ["Se", 0.9893, 0.6589, 0.9972], ["Se", 0.9892, 0.6595, 0.1143], ["W", 0.156, 0.1591, 0.0559], ["Se", 0.8227, 0.8264, 0.9972], ["Se", 0.8224, 0.8258, 0.1144], ["W", 0.3238, 0.4929, 0.0554], ["Se", 0.9894, 0.1598, 0.9976], ["Se", 0.9898, 0.1594, 0.1148], ["W", 0.4896, 0.8261, 0.0559], ["Se", 0.1545, 0.4914, 0.9979], ["Se", 0.1581, 0.4929, 0.1139], ["W", 0.4895, 0.3265, 0.056], ["Se", 0.1561, 0.9926, 0.9973], ["Se", 0.1558, 0.9924, 0.1146], ["W", 0.6557, 0.6593, 0.0557], ["Se", 0.3226, 0.3256, 0.997], ["Se", 0.3226, 0.3264, 0.1144], ["W", 0.8231, 0.9931, 0.0561], ["Se", 0.4897, 0.6602, 0.9969], ["Se", 0.4893, 0.6596, 0.1143], ["W", 0.6556, 0.159, 0.0562], ["Se", 0.322, 0.8251, 0.9976], ["Se", 0.3226, 0.8257, 0.1144], ["W", 0.8221, 0.4929, 0.0558], ["Se", 0.4898, 0.1598, 0.9979], ["Se", 0.4886, 0.1592, 0.1147], ["W", 0.9891, 0.826, 0.0558], ["Se", 0.6559, 0.4927, 0.997], ["Se", 0.6558, 0.4932, 0.1145], ["W", 0.9893, 0.3254, 0.0563], ["Se", 0.6566, 0.9933, 0.9977], ["Se", 0.6555, 0.9921, 0.1147], ["O", 0.4053, 0.7453, 0.731], ["Ge", 0.5529, 0.0009, 0.8808], ["O", 0.1339, 0.8268, 0.4276], ["O", 0.0535, 0.4812, 0.8502], ["O", 0.123, 0.5906, 0.4152], ["O", 0.6345, 0.7301, 0.5049], ["O", 0.7047, 0.0078, 0.7207], ["O", 0.8781, 0.4695, 0.4647], ["Si", 0.823, 0.7398, 0.678], ["O", 0.0432, 0.8736, 0.5728], ["O", 0.5209, 0.3503, 0.3728], ["O", 0.2368, 0.6472, 0.2584], ["Ge", 0.3612, 0.8183, 0.2559], ["O", 0.673, 0.0846, 0.3518], ["Ge", 0.9993, 0.2891, 0.2968], ["O", 0.5761, 0.8741, 0.4473], ["Si", 0.2315, 0.4341, 0.6163], ["Ge", 0.3877, 0.187, 0.3541], ["O", 0.2641, 0.7744, 0.6535], ["O", 0.2891, 0.4636, 0.5629], ["O", 0.8332, 0.0611, 0.4314], ["O", 0.2838, 0.5655, 0.8993], ["O", 0.4959, 0.3664, 0.6851], ["O", 0.8443, 0.2369, 0.5215], ["O", 0.4899, 0.8454, 0.9002], ["Ge", 0.6472, 0.2833, 0.8094], ["Ge", 0.3216, 0.0776, 0.8471], ["Si", 0.9482, 0.7138, 0.5845], ["O", 0.3315, 0.2985, 0.4777], ["O", 0.5315, 0.9459, 0.7937], ["O", 0.1154, 0.3078, 0.8868], ["O", 0.0301, 0.5869, 0.6879], ["O", 0.0789, 0.2174, 0.5176], ["Ge", 0.2878, 0.369, 0.33], ["O", 0.9654, 0.8456, 0.7023], ["O", 0.9808, 0.0229, 0.8901], ["Ge", 0.0617, 0.5559, 0.2586], ["Ge", 0.1162, 0.1684, 0.745], ["O", 0.0137, 0.3197, 0.4469], ["O", 0.0107, 0.4657, 0.2047], ["O", 0.748, 0.3801, 0.6893], ["O", 0.1521, 0.7649, 0.3385], ["O", 0.1818, 0.9268, 0.8285], ["O", 0.4639, 0.8826, 0.3059], ["O", 0.6577, 0.4914, 0.4748], ["O", 0.0477, 0.1519, 0.8011], ["O", 0.7038, 0.6343, 0.3631], ["O", 0.2417, 0.3582, 0.3902], ["Ge", 0.3877, 0.4252, 0.7023], ["O", 0.9197, 0.1969, 0.2461], ["O", 0.611, 0.1423, 0.4624], ["Si", 0.8308, 0.8061, 0.3677], ["O", 0.2626, 0.1818, 0.8666], ["O", 0.7968, 0.4081, 0.8375], ["Ge", 0.7265, 0.8912, 0.471], ["Ge", 0.7784, 0.4779, 0.5089], ["Ge", 0.1916, 0.1621, 0.5072], ["O", 0.9543, 0.1848, 0.3454], ["O", 0.0497, 0.661, 0.5996], ["O", 0.4794, 0.535, 0.7482], ["O", 0.7593, 0.895, 0.3527], ["Ge", 0.6501, 0.4391, 0.7161], ["Ge", 0.6465, 0.6307, 0.462], ["Si", 0.9475, 0.4904, 0.8147], ["O", 0.5042, 0.5369, 0.4203], ["Si", 0.1257, 0.9636, 0.4192], ["O", 0.8964, 0.7997, 0.3146], ["O", 0.2671, 0.0818, 0.395], ["O", 0.3628, 0.9092, 0.4857], ["Si", 0.5558, 0.5076, 0.3666], ["O", 0.4753, 0.8247, 0.2129], ["Si", 0.1776, 0.4568, 0.8619], ["Ge", 0.4994, 0.9727, 0.4473], ["O", 0.4524, 0.5102, 0.3277], ["O", 0.4641, 0.1116, 0.3229], ["O", 0.6779, 0.3293, 0.541], ["Ge", 0.0336, 0.4762, 0.4614], ["Si", 0.6019, 0.0454, 0.7468], ["O", 0.1913, 0.8394, 0.7342], ["O", 0.9492, 0.4225, 0.7649], ["O", 0.2419, 0.1234, 0.5603], ["Ge", 0.1395, 0.9394, 0.7027], ["O", 0.1991, 0.0054, 0.6468], ["Ge", 0.9113, 0.4236, 0.7057], ["O", 0.1569, 0.5201, 0.6241], ["O", 0.9997, 0.6526, 0.807], ["O", 0.1993, 0.0757, 0.7419], ["O", 0.2887, 0.9155, 0.2393], ["O", 0.3245, 0.5538, 0.4703], ["Ge", 0.7052, 0.9409, 0.6645], ["O", 0.3846, 0.0147, 0.8949], ["Ge", 0.1012, 0.1652, 0.8594], ["O", 0.7269, 0.804, 0.6723], ["Ge", 0.3289, 0.4216, 0.4428], ["O", 0.9872, 0.1021, 0.7037], ["O", 0.3786, 0.7388, 0.5533], ["Si", 0.0916, 0.701, 0.3922], ["O", 0.9321, 0.6299, 0.3745], ["Ge", 0.2779, 0.5812, 0.5267], ["O", 0.8606, 0.6297, 0.5394], ["O", 0.2271, 0.3313, 0.7268], ["Si", 0.4246, 0.7836, 0.7866], ["O", 0.1139, 0.5487, 0.5154], ["O", 0.9866, 0.9167, 0.3902], ["O", 0.1176, 0.0218, 0.4703], ["Si", 0.1265, 0.6347, 0.6419], ["Ge", 0.4147, 0.8484, 0.6833], ["O", 0.4885, 0.7074, 0.8149], ["O", 0.3028, 0.9353, 0.5797], ["Ge", 0.9814, 0.7119, 0.3178], ["O", 0.5089, 0.4815, 0.8476], ["Si", 0.5106, 0.0059, 0.3426], ["O", 0.5401, 0.8735, 0.6425], ["O", 0.4304, 0.9517, 0.3919], ["O", 0.1243, 0.2735, 0.6239], ["O", 0.6856, 0.1958, 0.7667], ["O", 0.6189, 0.3968, 0.7751], ["O", 0.2978, 0.2265, 0.3135], ["Ge", 0.6727, 0.1806, 0.5211], ["Ge", 0.1579, 0.789, 0.7931], ["Ge", 0.4046, 0.9019, 0.5445], ["O", 0.4708, 0.1672, 0.8181], ["O", 0.2809, 0.749, 0.8104], ["O", 0.9834, 0.4334, 0.3031], ["Ge", 0.8046, 0.0579, 0.3698], ["O", 0.4761, 0.0092, 0.7104], ["O", 0.8362, 0.001, 0.5124], ["O", 0.3598, 0.4931, 0.652], ["O", 0.7676, 0.7822, 0.4311], ["O", 0.5733, 0.0326, 0.5539], ["Si", 0.1956, 0.9843, 0.5895], ["Ge", 0.9276, 0.1722, 0.4866], ["O", 0.8456, 0.6928, 0.6268], ["O", 0.9353, 0.3102, 0.6744], ["Ge", 0.9736, 0.1911, 0.6557], ["O", 0.669, 0.1597, 0.8691], ["O", 0.1768, 0.3722, 0.2903], ["O", 0.8301, 0.0626, 0.6277], ["O", 0.257, 0.454, 0.8145], ["O", 0.748, 0.6139, 0.7134], ["Ge", 0.4336, 0.5362, 0.8063], ["O", 0.9739, 0.6446, 0.2619], ["H", 0.3192, 0.9922, 0.2601], ["H", 0.9416, 0.2621, 0.2209], ["H", 0.9255, 0.4574, 0.1955], ["H", 0.5581, 0.8438, 0.2283], ["H", 0.9375, 0.9461, 0.8693], ["H", 0.3431, 0.6605, 0.8919], ["H", 0.4717, 0.4809, 0.8782], ["H", 0.3176, 0.9282, 0.9079]]}, "structure_after_r2scan": {"lattice_angstrom": [[11.424, 0.0, 0.0], [-5.712, 9.894, 0.0], [0.0, 0.0, 28.375]], "sites_fractional": [["W", 0.1574, 0.6762, 0.0502], ["Se", 0.8249, 0.3428, 0.9917], ["Se", 0.8241, 0.3434, 0.1093], ["W", 0.3246, 0.01, 0.0502], ["Se", 0.9909, 0.6763, 0.9912], ["Se", 0.9915, 0.6766, 0.1092], ["W", 0.1582, 0.1767, 0.0503], ["Se", 0.8248, 0.8438, 0.9915], ["Se", 0.8249, 0.8429, 0.1093], ["W", 0.3256, 0.5106, 0.0498], ["Se", 0.9906, 0.1769, 0.9921], ["Se", 0.9919, 0.1765, 0.1097], ["W", 0.4919, 0.8434, 0.0501], ["Se", 0.1561, 0.5084, 0.9919], ["Se", 0.1605, 0.511, 0.1089], ["W", 0.4915, 0.3433, 0.0502], ["Se", 0.1581, 0.01, 0.9913], ["Se", 0.1583, 0.0099, 0.1091], ["W", 0.6582, 0.6768, 0.0502], ["Se", 0.325, 0.3433, 0.9911], ["Se", 0.3251, 0.3439, 0.1089], ["W", 0.8249, 0.01, 0.0507], ["Se", 0.4926, 0.6774, 0.9911], ["Se", 0.4916, 0.6768, 0.109], ["W", 0.6579, 0.1762, 0.0506], ["Se", 0.3242, 0.8425, 0.9914], ["Se", 0.3244, 0.843, 0.1088], ["W", 0.8246, 0.5101, 0.0502], ["Se", 0.4923, 0.1769, 0.9915], ["Se", 0.4906, 0.1762, 0.1092], ["W", 0.9915, 0.8432, 0.0502], ["Se", 0.6581, 0.51, 0.9913], ["Se", 0.6578, 0.51, 0.109], ["W", 0.9914, 0.3432, 0.051], ["Se", 0.6591, 0.0107, 0.9917], ["Se", 0.6575, 0.009, 0.1095], ["O", 0.4048, 0.7461, 0.732], ["Ge", 0.538, 0.0003, 0.8679], ["O", 0.1294, 0.8192, 0.4308], ["O", 0.071, 0.4968, 0.852], ["O", 0.1225, 0.586, 0.4176], ["O", 0.6357, 0.726, 0.5076], ["O", 0.7003, 0.9971, 0.7226], ["O", 0.8761, 0.4644, 0.4665], ["Si", 0.8224, 0.7321, 0.6809], ["O", 0.0464, 0.8584, 0.5766], ["O", 0.5189, 0.3454, 0.376], ["O", 0.2345, 0.6437, 0.2622], ["Ge", 0.3509, 0.8165, 0.257], ["O", 0.6701, 0.0759, 0.3546], ["Ge", 0.9973, 0.2836, 0.2989], ["O", 0.5743, 0.8675, 0.451], ["Si", 0.2378, 0.4258, 0.6191], ["Ge", 0.3871, 0.1817, 0.3571], ["O", 0.2643, 0.777, 0.6544], ["O", 0.2886, 0.459, 0.5649], ["O", 0.8308, 0.0544, 0.4332], ["O", 0.3059, 0.5674, 0.8969], ["O", 0.496, 0.3445, 0.6948], ["O", 0.8429, 0.2304, 0.5227], ["O", 0.5113, 0.8613, 0.8942], ["Ge", 0.6497, 0.274, 0.8139], ["Ge", 0.3108, 0.0729, 0.8386], ["Si", 0.9509, 0.699, 0.5887], ["O", 0.3324, 0.2933, 0.4806], ["O", 0.5311, 0.9467, 0.7953], ["O", 0.1191, 0.3112, 0.8873], ["O", 0.0402, 0.5844, 0.6931], ["O", 0.0802, 0.2166, 0.5178], ["Ge", 0.2861, 0.3626, 0.3325], ["O", 0.9638, 0.836, 0.7066], ["O", 0.9714, 0.0285, 0.8917], ["Ge", 0.0592, 0.5484, 0.2593], ["Ge", 0.1082, 0.1661, 0.7469], ["O", 0.0095, 0.3134, 0.4476], ["O", 0.0141, 0.4557, 0.2064], ["O", 0.7581, 0.3885, 0.6956], ["O", 0.1519, 0.7624, 0.3417], ["O", 0.1653, 0.9172, 0.8266], ["O", 0.4625, 0.8819, 0.3051], ["O", 0.6579, 0.4875, 0.4779], ["O", 0.0365, 0.1526, 0.8018], ["O", 0.7024, 0.6289, 0.3656], ["O", 0.2409, 0.3511, 0.3931], ["Ge", 0.3881, 0.4085, 0.7055], ["O", 0.9139, 0.1854, 0.25], ["O", 0.6088, 0.1352, 0.4635], ["Si", 0.8305, 0.8, 0.3697], ["O", 0.2552, 0.1771, 0.861], ["O", 0.8092, 0.403, 0.8382], ["Ge", 0.7268, 0.8864, 0.4733], ["Ge", 0.7773, 0.4703, 0.5114], ["Ge", 0.19, 0.157, 0.5091], ["O", 0.953, 0.1809, 0.3482], ["O", 0.0493, 0.6408, 0.6028], ["O", 0.4774, 0.5234, 0.7505], ["O", 0.7587, 0.8888, 0.355], ["Ge", 0.6529, 0.4356, 0.7243], ["Ge", 0.6468, 0.6265, 0.4646], ["Si", 0.9566, 0.4854, 0.8157], ["O", 0.5038, 0.5313, 0.4233], ["Si", 0.1244, 0.9574, 0.4215], ["O", 0.8968, 0.7941, 0.317], ["O", 0.2673, 0.0744, 0.398], ["O", 0.3609, 0.9042, 0.4875], ["Si", 0.5545, 0.5024, 0.3692], ["O", 0.4579, 0.8367, 0.2097], ["Si", 0.1873, 0.46, 0.8625], ["Ge", 0.4971, 0.9653, 0.4485], ["O", 0.4502, 0.5046, 0.3307], ["O", 0.4678, 0.1105, 0.3266], ["O", 0.6747, 0.3203, 0.5423], ["Ge", 0.0311, 0.4697, 0.4628], ["Si", 0.6038, 0.0464, 0.747], ["O", 0.1994, 0.8439, 0.7347], ["O", 0.9648, 0.4108, 0.7676], ["O", 0.2345, 0.1153, 0.5626], ["Ge", 0.1376, 0.9375, 0.705], ["O", 0.1966, 0.0033, 0.6491], ["Ge", 0.9185, 0.4203, 0.7101], ["O", 0.1792, 0.5227, 0.6332], ["O", 0.9982, 0.6422, 0.8019], ["O", 0.1917, 0.0731, 0.7444], ["O", 0.2568, 0.896, 0.2461], ["O", 0.3239, 0.5484, 0.4726], ["Ge", 0.7048, 0.9355, 0.6657], ["O", 0.3803, 0.011, 0.8856], ["Ge", 0.0949, 0.1647, 0.86], ["O", 0.7349, 0.8034, 0.6696], ["Ge", 0.3286, 0.4157, 0.4454], ["O", 0.9816, 0.0987, 0.7044], ["O", 0.3728, 0.7325, 0.5554], ["Si", 0.0895, 0.6955, 0.3945], ["O", 0.9307, 0.6234, 0.3761], ["Ge", 0.2749, 0.5746, 0.5287], ["O", 0.8618, 0.6189, 0.5434], ["O", 0.2218, 0.3258, 0.726], ["Si", 0.4229, 0.7806, 0.7877], ["O", 0.1099, 0.5383, 0.5176], ["O", 0.9855, 0.9118, 0.3927], ["O", 0.1154, 0.0168, 0.4724], ["Si", 0.1328, 0.629, 0.6463], ["Ge", 0.4151, 0.8491, 0.6842], ["O", 0.4895, 0.7057, 0.8142], ["O", 0.3111, 0.9398, 0.5826], ["Ge", 0.9826, 0.7069, 0.3194], ["O", 0.5147, 0.4899, 0.8516], ["Si", 0.5084, 0.9989, 0.344], ["O", 0.5391, 0.8669, 0.644], ["O", 0.4272, 0.9385, 0.3931], ["O", 0.1204, 0.2674, 0.6242], ["O", 0.689, 0.1959, 0.7664], ["O", 0.6315, 0.4015, 0.7838], ["O", 0.2962, 0.2198, 0.3166], ["Ge", 0.6713, 0.1728, 0.5221], ["Ge", 0.1545, 0.7838, 0.7925], ["Ge", 0.404, 0.8971, 0.5462], ["O", 0.457, 0.1538, 0.8069], ["O", 0.2829, 0.7533, 0.8119], ["O", 0.9837, 0.4288, 0.3051], ["Ge", 0.8036, 0.0518, 0.3714], ["O", 0.479, 0.0102, 0.7105], ["O", 0.839, 0.9967, 0.5142], ["O", 0.3704, 0.4667, 0.651], ["O", 0.7673, 0.7766, 0.4335], ["O", 0.5742, 0.0241, 0.5548], ["Si", 0.1956, 0.9784, 0.5921], ["Ge", 0.9267, 0.1669, 0.4874], ["O", 0.8511, 0.6789, 0.6319], ["O", 0.932, 0.31, 0.6726], ["Ge", 0.9704, 0.1889, 0.6563], ["O", 0.6498, 0.1688, 0.8634], ["O", 0.175, 0.3644, 0.2928], ["O", 0.8253, 0.0612, 0.6288], ["O", 0.2583, 0.4497, 0.8138], ["O", 0.735, 0.6101, 0.7165], ["Ge", 0.4354, 0.5335, 0.8085], ["O", 0.9711, 0.6367, 0.2641], ["H", 0.3102, 0.9932, 0.2478], ["H", 0.934, 0.2443, 0.2229], ["H", 0.9366, 0.4536, 0.1917], ["H", 0.5462, 0.8587, 0.221], ["H", 0.9187, 0.9501, 0.8721], ["H", 0.3537, 0.6648, 0.8919], ["H", 0.4954, 0.5167, 0.8818], ["H", 0.3196, 0.934, 0.9052]]}, "definitions": "The barrier for holes is the channel's valence edge less the insulator's, and that for electrons is the insulator's conduction edge less the channel's. By our own rule, the glass's valence edge passes over one filled level for every 20 anions, which in oxides usually puts it 0.2 to 0.7 eV under the highest, and with nitrogen can put it further. Its conduction edge passes over up to as many empty levels that are spread over fewer than ten atoms.", "notes_on_the_results": {"caveats": ["The barriers rest on the dipoles of the film's faces, which the potential and the assumed amount of hydrogen set, and the standard errors leave that out. The potential feels no long-range field, and nothing keeps a film unpolarised. So a stack's barriers are for the film's middle, between faces whose own can differ by up to 1 eV in the stacks that count. An insulator that is grown on a sheet may meet it quite differently, and its screening of the sheet's gap isn't included."]}, "run_times": ["r²SCAN and HSE06 on the channel in our DFT code, 2 runs (3 to 12 atoms): 24 to 45 s each on 16 vCPUs (AMD EPYC, Intel Xeon).", "melt, quench and vibrations of the glass with PET-MAD, 6 runs (111 atoms): 1,515 to 1,641 s each on 4 vCPUs (AMD EPYC).", "r²SCAN relaxation of the glass in our DFT code, 6 runs (111 atoms): 100 to 684 s each on 16 vCPUs (AMD EPYC).", "levels of the glass in our DFT code, once with HSE06 and twice with dielectric-dependent PBE0, 6 runs (111 atoms): 326 to 715 s each on 16 vCPUs (AMD EPYC, Intel Xeon).", "melt and quench of the film with PET-MAD, 16 runs (150 atoms): 1,009 to 2,237 s each on 4 vCPUs (AMD EPYC, Intel Xeon).", "relaxation of the sheet on the film with PET-MAD and D3, 16 runs (186 atoms): 239 to 808 s each on 4 vCPUs (AMD EPYC, Intel Xeon).", "r²SCAN+rVV10 relaxation of the stack in our DFT code, 16 runs (186 atoms): 89 to 171 s each on 16 vCPUs (AMD EPYC, Intel Xeon)."]}